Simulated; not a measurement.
{"formula": "LuZrSb", "space_group": "I4/mmm", "property": "optical response and colour of a metal", "method": {"name": "r²SCAN", "program": "dft", "known_error": "In our tests on 21 metals, its reflectance near 633 nm missed the measured one by 4 percentage points in the median, but by 19 to 28 in copper, TiN and AuAl₂, and in an earlier test by 38 in VN."}, "notes": ["The spectrum is that of independent particles, without local fields or spin–orbit coupling. The free electrons' damping isn't calculated, but taken as 0.1 eV. The transitions between bands are smeared by 0.1 eV, and their lifetimes, which would smooth peaks and dips, are left out.", "A reflectance is a flat surface's at normal incidence, and the colour is that of its mirror reflection in daylight. They and ε are means over polarisations. The film is free-standing and has that mean ε, and the sunlight is AM1.5G. The sphere is far smaller than the wavelength, and a value for a range is a mean over photon energy.", "These are the figures of the magnetic order that is given, and can change much with that order. The plasma energy and colour can be far off if the moments are false.", "The lowest plasmon is taken as the first energy at which ε₁ rises through zero with an ε₂ under 2, or under 5 if that zero is sharp. The strongest peak of energy loss can lie far higher. Over 8 eV ε₁ often grazes zero, so the plasmon can be many eV wide, and another zero could have counted. Its energy hasn't been tested against measurement.", "The remaining notes are on the crystal's structure and ground state.", "A real form can lie above another if it is made at high pressure or temperature. DFT can also misrank two forms, as r²SCAN puts rutile above anatase, and hcp Co above bcc."], "caution": "The crystal's structure or ground state is in some doubt; see the notes after the results.", "values": {"unscreened_plasma_energy_of_free_electrons_eV": 3.56, "least_unscreened_plasma_energy_over_polarisations_eV": 2.87, "polarisation_of_plasmon_and_onset": "across c", "lowest_plasmon_eV": 16.28, "interband_onset_eV": null, "reflectance_percent": {"450 nm": 41, "550 nm": 42, "633 nm": 41, "650 nm": 41}, "permittivity_at_633_nm": {"ε1": 5.0, "ε2": 12}, "interband_ε2": {"0.5 eV": 46, "0.75 eV": 44, "1 eV": 21, "1.25 eV": 14, "1.5 eV": 14, "2 eV": 12, "3 eV": 13, "5 eV": 11}, "colour_CIELAB": {"L*": 71, "a*": -1, "b*": 0, "C*": 1}, "sunlight_absorbed_by_an_opaque_piece_percent": 50, "daylight_through_a_10_nm_film_percent": 33, "width_of_hyperbolic_range_eV": 0.0, "absorption_of_a_small_sphere_in_water_um2_per_um3": {"400 to 700 nm": 15, "700 to 1350 nm": 8.2}, "mean_interband_ε2_from_800_to_2500_nm": 26}, "structure": {"cell": {"a": 4.239, "c": 16.272}, "sites": [["Lu", "4e", 0, 0, 0.1751], ["Zr", "4c", 0, 0.5, 0], ["Sb", "4e", 0, 0, 0.3636]], "relaxed_in": "r²SCAN", "starting_structure": "a calculated one from the Materials Project"}, "ground_state": {"method": "r²SCAN", "program": "dft", "energy_above_hull_meV_per_atom": 12, "magnetic_order": "ferromagnetic", "kind_of_order_is_decided_in_this_method": false}, "notes_on_the_results": {"notes": ["The free electrons' plasma energy is 3.56 eV (3.9 across c and 2.9 along c). The plasmon is given for light polarised across c, where the crystal conducts best. That polarisation's ε₁ first rises through zero at 1.77 eV, but with an ε₂ of 12 that is too damped to count as a plasmon. The lowest zero that is sharp, or has little loss, is the plasmon at 16.28 eV.", "Up to 8 eV, the mean ε₂ of the transitions between bands has a local peak of 12 at 4.0 eV. For light polarised across c, the ε₂ of the transitions between bands is already over 1 at 0.3 eV, the lowest energy that is looked at, so no onset is given. A clear window, in which it stays under 1 just above the plasmon, is looked for only where the plasmon lies under 5 eV.", "Between 0.5 and 5 eV, a small sphere of it in water absorbs with its most prominent peak at 3.44 eV, where its cross-section for each volume is 31 μm² per μm³ and ε is 1.1 + 7.4i for the polarisation that absorbs most. By 5 eV that cross-section has risen further, to 45. The sphere's plasmon needs ε₁ near −3.5 and a small ε₂.", "From 1.01 eV to 1.77 eV, ε₁ is negative for one polarisation and positive for another, and that is the widest of several such stretches. But to count as hyperbolic it has to be larger in size than ε₂ in both, and no such range is 0.05 eV wide. Within that stretch it comes nearest at 1.26 eV, where ε is −7.1 + 15i across c and 6.7 + 14i along c.", "The remaining notes are on the crystal's structure and ground state.", "The crystal lies 12 meV per atom above another structure of this formula, one from our own calculations in space group P4/nmm.", "DFT often gives a metal weak moments that the real one lacks, so this one's may not be real."]}, "run_times": {"this_property": ["r²SCAN single point with independent-particle optics (6 atoms, 576 k-points, 62 empty bands, spin-polarised): 23 min on 4 vCPUs (AMD EPYC)."]}}